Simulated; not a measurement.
{"series": "The Au–Sr system: Hall coefficients", "what_changes": "the structure, and the share of Sr where the formulas differ", "about": "These values are gathered from the members' own records, and the series may have further members that aren't given here. A pair of members is compared in the methods that have both. The methods disagree on it if two put it in opposite orders, each by more than any stated margin, and it's otherwise too close to tell if one is within that margin. Signs are counted likewise. A percentage is null where the mean size is within the margin. Agreement between methods doesn't show that they're right.", "quantities": [{"quantity": "the mean weak-field Hall coefficient at 295 K, for equal mean free paths, in 1e-10 m³/C", "methods_and_checks": ["Plane-wave PAW DFT, on perfect crystals at zero pressure, some of which may really be disordered, or stable only at another pressure or temperature. The main method is r²SCAN. Every method takes the main one's 0 K lattice. The transport is semiclassical, and the scattering isn't calculated: all states are assumed to have equal paths. The mean is a third of the Hall tensor's trace, and is negative for electrons. Our Hall coefficients missed their lab check, which was fixed beforehand for equal paths. In 15 nonmagnetic compounds at room temperature, two of them silicides and none an aluminide, the main method's differed from the measured ones by a median 59%, with one sign wrong, and 5 of 14 elements' signs were wrong too. For equal times the compounds' differed by 57%, with no sign wrong. With the phonons' own scattering they differed by 39%, with no sign wrong, in the 14 that gave a value. Most of the measurements are of films or were read off figures, and three doubtful ones were left out. Other studies of three of our worst misses, which we looked for only afterwards, differ from those used by up to tenfold and lie nearer to ours, so these figures may overstate our errors up to twofold."], "members": [{"member": "SrAu5 (P6/mmm)", "r²SCAN": -3.0, "PBEsol": -3.32, "LAK": -2.6, "HSE06": -3.07, "r²SCAN with spin–orbit coupling": -3.23}, {"member": "SrAu2 (Imma)", "r²SCAN": -2.97, "PBEsol": -3.12, "LAK": -3.34, "HSE06": -3.1, "r²SCAN with spin–orbit coupling": -3.08}, {"member": "Sr3Au2 (R-3)", "note": "In HSE06 the program warned of a possible lower state, with a gap or unpaired spins, though true metals can get that warning too. None was searched for. The mean Hall coefficient's sign depends on the scattering: r²SCAN's for equal paths is the opposite of that for equal times, and so may be wrong. In r²SCAN its bands' parts of the mean Hall coefficient for equal paths nearly cancel, so unequal scattering could change even its sign. In LAK the Hall tensor's terms change sharply with energy, which our row of energies may not resolve, so at 295 K it may be 10% off or more.", "r²SCAN": 3.77, "PBEsol": 4.79, "LAK": 1.7, "HSE06": 4.0, "r²SCAN with spin–orbit coupling": 4.15}, {"member": "Sr7Au3 (P6_3mc)", "note": "In HSE06 the program warned of a possible lower state, with a gap or unpaired spins, though true metals can get that warning too. None was searched for. In r²SCAN its bands' parts of the mean Hall coefficient for equal paths nearly cancel, so unequal scattering could change even its sign.", "r²SCAN": 2.34, "PBEsol": 5.68, "LAK": 0.831, "HSE06": 1.61, "r²SCAN with spin–orbit coupling": 2.67}], "agreement": {"margin": 0.05, "all methods": {"on_each_member's_sign": {"agree": 4, "disagree": 0}, "on_each_pair's_order": {"agree": 4, "disagree": 2}}, "PBEsol against r²SCAN": {"on_each_member's_sign": {"agree": 4, "disagree": 0}, "on_each_pair's_order": {"agree": 4, "disagree": 1, "too_close_to_tell": 1}, "mean_difference": 0.973, "mean_absolute_difference_as_percent_of_the_mean_size": 40.0, "mean_absolute_difference_in_changes_between_members_as_percent_of_their_mean_size": 47.4}, "LAK against r²SCAN": {"on_each_member's_sign": {"agree": 4, "disagree": 0}, "on_each_pair's_order": {"agree": 5, "disagree": 0, "too_close_to_tell": 1}, "mean_difference": -0.887, "mean_absolute_difference_as_percent_of_the_mean_size": 36.0, "mean_absolute_difference_in_changes_between_members_as_percent_of_their_mean_size": 33.4}, "HSE06 against r²SCAN": {"on_each_member's_sign": {"agree": 4, "disagree": 0}, "on_each_pair's_order": {"agree": 5, "disagree": 0, "too_close_to_tell": 1}, "mean_difference": -0.175, "mean_absolute_difference_as_percent_of_the_mean_size": 9.6, "mean_absolute_difference_in_changes_between_members_as_percent_of_their_mean_size": 11.5}, "r²SCAN with spin–orbit coupling against r²SCAN": {"on_each_member's_sign": {"agree": 4, "disagree": 0}, "on_each_pair's_order": {"agree": 5, "disagree": 0, "too_close_to_tell": 1}, "mean_difference": 0.0925, "mean_absolute_difference_as_percent_of_the_mean_size": 8.7, "mean_absolute_difference_in_changes_between_members_as_percent_of_their_mean_size": 8.9}}}, {"quantity": "the mean weak-field Hall coefficient at 295 K, for equal relaxation times, in 1e-10 m³/C", "methods_and_checks": ["Plane-wave PAW DFT, on perfect crystals at zero pressure, some of which may really be disordered, or stable only at another pressure or temperature. The main method is r²SCAN. Every method takes the main one's 0 K lattice. The transport is semiclassical, and the scattering isn't calculated: all states are assumed to have equal times. The mean is a third of the Hall tensor's trace, and is negative for electrons. Our Hall coefficients missed their lab check, which was fixed beforehand for equal paths. In 15 nonmagnetic compounds at room temperature, two of them silicides and none an aluminide, the main method's differed from the measured ones by a median 59%, with one sign wrong, and 5 of 14 elements' signs were wrong too. For equal times the compounds' differed by 57%, with no sign wrong. With the phonons' own scattering they differed by 39%, with no sign wrong, in the 14 that gave a value. Most of the measurements are of films or were read off figures, and three doubtful ones were left out. Other studies of three of our worst misses, which we looked for only afterwards, differ from those used by up to tenfold and lie nearer to ours, so these figures may overstate our errors up to twofold."], "members": [{"member": "SrAu5 (P6/mmm)", "r²SCAN": -0.844, "PBEsol": -1.07, "LAK": -0.578, "HSE06": -1.03, "r²SCAN with spin–orbit coupling": -1.47}, {"member": "SrAu2 (Imma)", "r²SCAN": -2.13, "PBEsol": -2.48, "LAK": -2.07, "HSE06": -2.26, "r²SCAN with spin–orbit coupling": -2.34}, {"member": "Sr3Au2 (R-3)", "note": "In HSE06 the program warned of a possible lower state, with a gap or unpaired spins, though true metals can get that warning too. None was searched for. The mean Hall coefficient's sign depends on the scattering: r²SCAN's for equal paths is the opposite of that for equal times, and so may be wrong. In r²SCAN its bands' parts of the mean Hall coefficient for equal paths nearly cancel, so unequal scattering could change even its sign. In LAK the Hall tensor's terms change sharply with energy, which our row of energies may not resolve, so at 295 K it may be 10% off or more.", "r²SCAN": -0.927, "PBEsol": 1.34, "LAK": -3.95, "HSE06": -1.17, "r²SCAN with spin–orbit coupling": -9.53}, {"member": "Sr7Au3 (P6_3mc)", "note": "In HSE06 the program warned of a possible lower state, with a gap or unpaired spins, though true metals can get that warning too. None was searched for. In r²SCAN its bands' parts of the mean Hall coefficient for equal paths nearly cancel, so unequal scattering could change even its sign.", "r²SCAN": 5.58, "PBEsol": 9.78, "LAK": 5.75, "HSE06": 3.28, "r²SCAN with spin–orbit coupling": 6.14}], "agreement": {"margin": 0.05, "all methods": {"on_each_member's_sign": {"agree": 3, "disagree": 1}, "on_each_pair's_order": {"agree": 4, "disagree": 2}}, "PBEsol against r²SCAN": {"on_each_member's_sign": {"agree": 3, "disagree": 1}, "on_each_pair's_order": {"agree": 5, "disagree": 1}, "mean_difference": 1.47, "mean_absolute_difference_as_percent_of_the_mean_size": 74.3, "mean_absolute_difference_in_changes_between_members_as_percent_of_their_mean_size": 69.5}, "LAK against r²SCAN": {"on_each_member's_sign": {"agree": 4, "disagree": 0}, "on_each_pair's_order": {"agree": 5, "disagree": 1}, "mean_difference": -0.632, "mean_absolute_difference_as_percent_of_the_mean_size": 37.1, "mean_absolute_difference_in_changes_between_members_as_percent_of_their_mean_size": 43.0}, "HSE06 against r²SCAN": {"on_each_member's_sign": {"agree": 4, "disagree": 0}, "on_each_pair's_order": {"agree": 6, "disagree": 0}, "mean_difference": -0.715, "mean_absolute_difference_as_percent_of_the_mean_size": 30.2, "mean_absolute_difference_in_changes_between_members_as_percent_of_their_mean_size": 28.3}, "r²SCAN with spin–orbit coupling against r²SCAN": {"on_each_member's_sign": {"agree": 4, "disagree": 0}, "on_each_pair's_order": {"agree": 5, "disagree": 1}, "mean_difference": -2.22, "mean_absolute_difference_as_percent_of_the_mean_size": 105.5, "mean_absolute_difference_in_changes_between_members_as_percent_of_their_mean_size": 120.2}}}, {"quantity": "the transverse magnetoresistance at 295 K, in 10 T and for a path of 10 nm, in %", "methods_and_checks": ["Plane-wave PAW DFT, on perfect crystals at zero pressure, some of which may really be disordered, or stable only at another pressure or temperature. The main method is r²SCAN. Every method takes the main one's 0 K lattice. The transport is semiclassical, and the scattering isn't calculated: all states are assumed to have equal paths. It's a mean over three axes at right angles, and has no lab check."], "members": [{"member": "SrAu5 (P6/mmm)", "r²SCAN": 3.5, "PBEsol": 3.1, "LAK": 3.8, "HSE06": 3.4, "r²SCAN with spin–orbit coupling": 2.9}, {"member": "SrAu2 (Imma)", "r²SCAN": 2.1, "PBEsol": 2.1, "LAK": 2.1, "HSE06": 2.2, "r²SCAN with spin–orbit coupling": 1.9}, {"member": "Sr3Au2 (R-3)", "note": "In HSE06 the program warned of a possible lower state, with a gap or unpaired spins, though true metals can get that warning too. None was searched for.", "r²SCAN": 5.8, "PBEsol": 5.7, "LAK": 5.2, "HSE06": 6.0, "r²SCAN with spin–orbit coupling": 4.4}, {"member": "Sr7Au3 (P6_3mc)", "note": "In HSE06 the program warned of a possible lower state, with a gap or unpaired spins, though true metals can get that warning too. None was searched for.", "r²SCAN": 4.6, "PBEsol": 4.2, "LAK": 4.7, "HSE06": 4.3, "r²SCAN with spin–orbit coupling": 4.1}], "agreement": {"margin": 0.01, "all methods": {"on_each_member's_sign": {"agree": 4, "disagree": 0}, "on_each_pair's_order": {"agree": 6, "disagree": 0}}, "PBEsol against r²SCAN": {"on_each_member's_sign": {"agree": 4, "disagree": 0}, "on_each_pair's_order": {"agree": 6, "disagree": 0}, "mean_difference": -0.225, "mean_absolute_difference_as_percent_of_the_mean_size": 5.6, "mean_absolute_difference_in_changes_between_members_as_percent_of_their_mean_size": 12.3}, "LAK against r²SCAN": {"on_each_member's_sign": {"agree": 4, "disagree": 0}, "on_each_pair's_order": {"agree": 6, "disagree": 0}, "mean_difference": -0.05, "mean_absolute_difference_as_percent_of_the_mean_size": 6.2, "mean_absolute_difference_in_changes_between_members_as_percent_of_their_mean_size": 23.0}, "HSE06 against r²SCAN": {"on_each_member's_sign": {"agree": 4, "disagree": 0}, "on_each_pair's_order": {"agree": 6, "disagree": 0}, "mean_difference": -0.025, "mean_absolute_difference_as_percent_of_the_mean_size": 4.4, "mean_absolute_difference_in_changes_between_members_as_percent_of_their_mean_size": 13.9}, "r²SCAN with spin–orbit coupling against r²SCAN": {"on_each_member's_sign": {"agree": 4, "disagree": 0}, "on_each_pair's_order": {"agree": 6, "disagree": 0}, "mean_difference": -0.675, "mean_absolute_difference_as_percent_of_the_mean_size": 16.9, "mean_absolute_difference_in_changes_between_members_as_percent_of_their_mean_size": 30.3}}}]}